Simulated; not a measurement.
{"formula": "VO2", "space_group": "Pnma", "property": "Raman spectrum", "method": {"name": "harmonic modes at Γ, from force constants by displacements in r²SCAN+U", "program": "The DFT code, with our own scripts for the modes and their symmetries", "known_error": "In our tests on 8 metals, half of 23 measured Raman lines were met within 2.1%, but three were 13 to 15% off; none of those crystals had an imaginary mode at Γ."}, "notes": ["Only a few kinds of bond are examined in naming a mode's motion, so it may also stretch others.", "The lines' areas aren't calculated.", "Scattering by magnons is left out.", "A negative frequency is an imaginary one.", "The k-points can move a metal's low modes far: in our tests a denser mesh raised one by half in one metal, and made a large imaginary one real in another.", "The remaining notes are on the crystal's structure and ground state.", "A real form can lie above another if it is made at high pressure or temperature. DFT can also misrank two forms, as r²SCAN puts rutile above anatase, and hcp Co above bcc.", "r²SCAN+U can choose the wrong magnetic order, or give one to a crystal that really has none.", "A U can give moments to a compound with one d electron that really has none, as it does the metal SrVO₃, and VO₂, whose ions really pair."], "caution": "Some of these results are doubtful; see the notes after them.", "structure": {"cell": {"a": 9.379, "b": 2.85, "c": 4.795}, "sites": [["V", "4c", 0.1368, 0.25, 0.0767], ["O", "4c", 0.2691, 0.25, 0.3664], ["O", "4c", 0.4735, 0.25, 0.7109]], "relaxed_in": "r²SCAN+U (U = 1 eV on V)", "starting_structure": "a measured one from the Crystallography Open Database"}, "values": {"lines_allowed_by_symmetry": 18, "strongest_line_cm-1": null, "strongest_line_percent_of_area": null, "strongest_line_efficiency_1e-9_per_cm_per_sr": null, "total_efficiency_1e-9_per_cm_per_sr": null, "lines": [{"frequency_cm-1": -194, "symmetry": "B3g", "kinetic_energy_and_motion": "V 82%, O 18%; stretches V–O"}, {"frequency_cm-1": 60, "symmetry": "Ag", "kinetic_energy_and_motion": "V 59%, O 41%"}, {"frequency_cm-1": 149, "symmetry": "B1g", "kinetic_energy_and_motion": "V 96%"}, {"frequency_cm-1": 212, "symmetry": "B3g", "kinetic_energy_and_motion": "O 99%"}, {"frequency_cm-1": 227, "symmetry": "B1g", "kinetic_energy_and_motion": "O 97%"}, {"frequency_cm-1": 234, "symmetry": "B2g", "kinetic_energy_and_motion": "V 65%, O 35%"}, {"frequency_cm-1": 246, "symmetry": "Ag", "kinetic_energy_and_motion": "O 68%, V 32%"}, {"frequency_cm-1": 323, "symmetry": "B3g", "kinetic_energy_and_motion": "O 82%, V 18%"}, {"frequency_cm-1": 334, "symmetry": "B2g", "kinetic_energy_and_motion": "V 83%, O 17%"}, {"frequency_cm-1": 366, "symmetry": "Ag", "kinetic_energy_and_motion": "V 65%, O 35%"}, {"frequency_cm-1": 370, "symmetry": "B1g", "kinetic_energy_and_motion": "O 99%"}, {"frequency_cm-1": 387, "symmetry": "B2g", "kinetic_energy_and_motion": "O 84%, V 16%"}, {"frequency_cm-1": 465, "symmetry": "Ag", "kinetic_energy_and_motion": "O 91%"}, {"frequency_cm-1": 475, "symmetry": "B2g", "kinetic_energy_and_motion": "O 93%"}, {"frequency_cm-1": 569, "symmetry": "Ag", "kinetic_energy_and_motion": "O 76%, V 24%; stretches V–O"}, {"frequency_cm-1": 611, "symmetry": "B2g", "kinetic_energy_and_motion": "O 79%, V 21%; stretches V–O"}, {"frequency_cm-1": 627, "symmetry": "B2g", "kinetic_energy_and_motion": "O 93%"}, {"frequency_cm-1": 642, "symmetry": "Ag", "kinetic_energy_and_motion": "O 89%; stretches V–O"}], "optical_modes_by_where_symmetry_allows_them": {"Raman": "6Ag + 3B1g + 6B2g + 3B3g", "infrared": "5B1u + 2B2u + 5B3u", "neither Raman nor infrared": "3Au"}}, "ground_state": {"method": "r²SCAN+U", "program": "dft", "energy_above_hull_meV_per_atom": 81, "magnetic_order": "ferromagnetic"}, "notes_on_the_results": {"notes": ["In frozen waves, with the same functional and other k-points, the mode nearest to the one at 194i cm⁻¹ lies at 177i, so that frequency is doubtful.", "In r²SCAN+U the crystal has no gap, so any laser would be in resonance.", "An imaginary frequency means that in r²SCAN+U the crystal would distort along that vibration. Moving the atoms along the vibration at 194i cm⁻¹ would lower the space group to P2_1/c.", "An imaginary mode, B2u at 127i cm⁻¹, isn't Raman-active, and so isn't among the lines.", "Its harmonic spectrum, by frozen waves, has a mode of 177i cm⁻¹ at Γ, so the crystal may distort at 0 K, and all of this is for the undistorted structure. r²SCAN can invent an imaginary mode in a magnetic metal: in our test it gave a stable ferromagnet (hcp Co) a large one, in two programs.", "The remaining notes are on the crystal's structure and ground state.", "Started from a learned potential's guess instead, DFT relaxes the crystal into another form, with space group Pnma and 10.74 Å³ per atom, which is 27 meV per atom lower.", "The crystal lies 81 meV per atom above another structure of this formula, one from our own calculations in space group P2_1/c.", "Another structure of this formula, a measured one (COD 3000344) in space group P2_1/c, lies 72 meV per atom below the crystal.", "The crystal comes out as a metal with its U, which suits insulators: a U favours moments, and an order of charges or orbitals that would open a gap can be missed."]}, "run_times": {"this_property": ["r²SCAN+U finite-difference Γ-point phonons with their ground state (12 atoms, 704 k-points, spin-polarised): 17 min on 16 vCPUs (AMD EPYC)."]}}